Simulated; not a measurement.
{"property": "migration barrier of a dopant or an impurity", "host": "WS2", "host_structure": "bulk 2H", "guest": "Pd", "defect": "interstitial Pd", "charge": 0, "unpaired_electrons": 0, "choice_of_charge": "A rough first look in r²SCAN tried the charges +2, +1 and 0, and set aside +2, for which it had no lowest form that held its carriers. This one was taken as the lowest of the rest over part of the gap. It needn't be the stable one at a given Fermi level.", "definition": "The highest point of the lowest path that was found on which the guest can travel without end in at least one direction, counted from the defect's lowest form (a form is a relaxed local minimum), at a fixed charge and spin. As for diffusion in equilibrium, the path needn't pass through that form, though a guest that starts there has to get out of it first. The guest may take a host atom's site while that atom stays beside it (within 3.3 Å for the lowest form, unless the path has a lower one, and about 4.7 Å on the way, or 0.3 Å more in the larger cell). It leaves out the energy to form the defect, and any trapping at others.", "method": "Plane-wave PAW DFT in our DFT code, on the host's measured lattice (Schutte et al., 1987, doi:10.1016/0022-4596(87)90057-0), with the supercell fixed and all atoms free, but for one far atom in each layer, whose two coordinates along the layer were fixed to keep the layers in register. Forms were relaxed from many starts and joined by climbing-image elastic bands, in r²SCAN at 420 eV, in 72 sites with one mean-value k-point. The search then went on from its low forms and hops in 192 sites with one mean-value k-point. In all it took 77 relaxations and 32 bands in r²SCAN. r²SCAN's barrier is from single points on the deciding structures, at 520 eV with 2×2×2 k-points. HSE06's adds to each of those the change from r²SCAN to HSE06 in the 72-site cell, where both relaxed the forms and the bands. HSE06 had no search of its own. The barrier has no spin polarisation. Single points at 420 eV, with the searches' k-points, then tested the lowest form and the highest saddle against r²SCAN's triplet and, if that lay under 2.5 eV above, against a start with opposite spins. Warnings about magnetism can come from those. There is no zero-point, thermal, spin–orbit or added dispersion term.", "known_errors": "Against measured barriers of interstitials, r²SCAN missed 13 in covalent semiconductors, mostly silicon, by 0.11 eV on average (at worst 0.75 too low); 5 of H, Li and He in TiO₂, SnO₂ and In₂O₃ by 0.42 eV on average (at worst 1.15 too low); and 10 loosely measured ones, most in nitrides, by 0.43 eV on average (at worst 1.15 too low). HSE06 did about as well. None was of a halogen or in HfO₂, ZrO₂ or Al₂O₃, and a measured barrier can include trapping or be along a harder direction. The search can miss a lower form or path. A second one, with other random starts and twice the effort, moved 3 of 97 barriers by over 0.1 eV. VASP, on the same structures, came within 0.02 eV of 18 r²SCAN barriers of closed-shell defects in hosts with a gap, on average, and 0.11 at worst.", "migration_barrier_eV": {"r2SCAN": 0.6, "HSE06": 0.59}, "r2SCAN_barrier_is_for_travel": "within the (0 0 1) plane", "directions": {"about": "These are r²SCAN's as relaxed, and those by extent count from form A. Directions and planes are in the conventional cell, and stand for their equivalents, which together may span more dimensions than one path does. All but the lowest had a lighter search, and so are upper bounds.", "r2SCAN_barriers_by_extent_of_travel_eV": {"within the (0 0 1) plane": 0.59}}, "path": {"about": "Structures and energies here are r²SCAN's as relaxed, before the final single points, and energies count from form A. A letter stands for all of a form's copies by symmetry, and a hop may be taken either way. Up to five of the lowest forms are listed, with those on the path. Other atoms than those named may lie well off their sites.", "forms": {"A": {"r2SCAN_energy_eV": 0.0, "is": "Pd between the sites. Nearest to the guest are 4 S at 2.18 to 2.30 Å."}, "B": {"r2SCAN_energy_eV": 0.27, "is": "Pd between the sites. Nearest to the guest are 6 S at 2.45 to 2.46 Å."}, "C": {"r2SCAN_energy_eV": 3.56, "is": "Pd on a site of S, with a displaced S atom 2.2 Å from it. Nearest to the guest are 1 S at 2.25 Å and 3 W at 2.64 to 2.77 Å."}}, "hops": [{"hop": 1, "between": ["A", "B"], "largest_moves": "Pd by 1.9 Å", "r2SCAN_energies_along_it_eV": [0.0, 0.26, 0.59, 0.4, 0.28], "is_the_highest": true}], "a_sequence_of_hops_that_repeats": [1, 1], "at_the_highest_saddle": "Nearest to the guest are 3 S at 2.20 to 2.26 Å."}, "r2SCAN_as_relaxed_by_sites_in_the_supercell_eV": {"72": 0.62, "192": 0.59, "72, for the larger cell's form and saddle": 0.62}, "structures": {"about": "The cells are the host's measured ones. The atoms are those within 4.5 Å of the guest, in Å from it, as r²SCAN relaxed them. The saddle needn't lie beside the lowest form.", "space_group": "P6_3/mmc (194)", "conventional_cell_ang": [[3.153, 0.0, 0.0], [-1.577, 2.731, 0.0], [0.0, 0.0, 12.323]], "supercell_ang": [[12.612, 0.0, 0.0], [-6.306, 10.922, 0.0], [0.0, 0.0, 24.646]], "lowest_form": ["Pd 0.00 0.00 0.00", "S 0.00 0.00 2.18", "S -1.69 -0.98 -1.20", "S 0.01 1.96 -1.20", "S 1.70 -0.97 -1.20", "W 0.00 0.00 -2.74", "S -3.13 -0.01 2.01", "S -1.57 -2.70 2.01", "S -1.55 2.72 2.01", "S 1.58 -2.70 2.01", "S 1.56 2.72 2.01", "S 3.13 -0.01 2.01", "S 0.00 -3.64 -1.20", "S -3.15 1.82 -1.20", "S 3.16 1.82 -1.20", "W -1.60 -0.92 3.63", "W 0.00 1.85 3.63", "W 1.61 -0.92 3.63", "W -3.17 0.01 -2.78", "W -1.58 -2.75 -2.78", "W -1.59 2.75 -2.78", "W 1.59 -2.75 -2.78", "W 1.60 2.75 -2.78", "W 3.18 0.01 -2.78"], "highest_saddle": ["Pd 0.00 0.00 0.00", "S -0.91 0.53 -1.94", "S -0.87 -1.44 1.51", "S 0.82 1.48 1.50", "S 0.68 -2.19 -1.79", "S 2.24 0.52 -1.80", "S 2.29 -1.32 1.48", "S -2.42 1.40 1.44", "W -0.83 0.49 3.01", "S -2.43 -2.20 -1.79", "S 0.70 3.22 -1.79", "W -0.89 -1.32 -3.41", "W 0.71 1.44 -3.41", "W 0.73 -2.26 3.05", "W 2.33 0.50 3.05", "W 2.27 -1.31 -3.35", "S 0.72 -4.05 1.45", "S 3.88 1.41 1.45", "S -4.02 0.52 -1.78", "S -2.45 3.23 -1.78", "W -2.49 1.44 -3.40", "S -4.00 -1.34 1.44", "S -0.84 4.14 1.44"]}, "warnings_in_any_run_including_those_set_aside": {"cutoff_below_recommended": "The cutoff of 420 eV is below the recommended 500 eV.", "lost_moment": "An atom or the cell lost its initial magnetic moment.", "neb_end_point": "The first end point has a residual force of 0.0667 eV/Å, so the barrier from this end point is underestimated.", "neb_electronic_states": "The barrier may be based on energies from two different electronic states."}, "run_times": ["a first look at one charge, with several r²SCAN relaxations side by side, in our DFT code (73 atoms): 504 s on 16 vCPUs (AMD EPYC).", "a stretch of the search, which is many r²SCAN relaxations and elastic bands, in our DFT code, 2 runs (73 to 193 atoms): 2,859 to 3,508 s each on 16 vCPUs (AMD EPYC).", "r²SCAN single point, in our DFT code, 2 runs (73 atoms): 15 to 20 s each on 16 vCPUs (AMD EPYC).", "r²SCAN single point, at the higher cutoff and on the finer mesh, in our DFT code, 2 runs (193 atoms): 291 to 299 s each on 16 vCPUs (AMD EPYC).", "relaxations in r²SCAN and then in HSE06, in our DFT code (73 atoms): 86 s on 16 vCPUs (AMD EPYC).", "elastic bands in r²SCAN and then in HSE06, with their ends' relaxations, in our DFT code (73 atoms): 381 s on 16 vCPUs (AMD EPYC).", "HSE06 single point, in our DFT code (73 atoms): 60 s on 16 vCPUs (AMD EPYC).", "r²SCAN single points that test a closed shell against spin-polarised states, in our DFT code (193 atoms): 631 s on 16 vCPUs (AMD EPYC).", "r²SCAN and HSE06 single points that test a closed shell against spin-polarised states, in our DFT code, 2 runs (73 atoms): 388 to 508 s each on 16 vCPUs (AMD EPYC)."]}